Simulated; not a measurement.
{"formula": "C18H15BrO3", "space_group": "P2_1", "property": "effective masses", "method": {"name": "r²SCAN+rVV10 without spin–orbit coupling or phonons, as the bare bands' conductivity masses, averaged over each edge's carriers at 300 K", "program": "The DFT code and BoltzTraP2 26.3.1"}, "notes": ["A carrier's mass is the harmonic mean over directions.", "The distance to the next band is the least at one k-point, among the states within 0.1 eV of the edge.", "A density-of-states mass gives the effective density of states at 300 K, and can lie under the conductivity mass where a band isn't parabolic.", "Values are capped at 50 mₑ. A heavier mass is only rough, and the interpolation's noise can make it far too light.", "Coordinates of k are in the reciprocal axes of the conventional cell.", "The remaining notes are on the crystal's structure and ground state.", "In a crystal of molecules, the gap in r²SCAN+rVV10 was typically 35 to 45% narrower than by G₀W₀ in our tests."], "values": {"electron_mass_mₑ": 7.2, "electron_masses_by_direction_mₑ": {"along a": 3.0, "along b": 13, "normal to the ab plane": "over 50"}, "electron_density_of_states_mass_mₑ": 8.8, "effective_density_of_conduction_states_at_300_K_per_cm3": 6.5e+20, "conduction_bottom_at": "near k = (0.5, 0.28, 0)", "distance_to_the_next_conduction_band_eV": 0.0, "hole_mass_mₑ": 5.2, "hole_masses_by_direction_mₑ": {"along a": 3.1, "along b": 4.0, "normal to the ab plane": "over 50"}, "hole_density_of_states_mass_mₑ": 4.5, "effective_density_of_valence_states_at_300_K_per_cm3": 2.4e+20, "valence_top_at": "zone-boundary point k = (0.5, 0, 0)", "distance_to_the_next_valence_band_eV": 0.02}, "structure": {"cell": {"a": 6.161, "b": 9.113, "c": 13.609, "beta": 101.7}, "sites": [["C", "2a", -0.0032, 0, 0.3707], ["C", "2a", 0.0108, 0.9394, 0.0323], ["C", "2a", 0.0401, 0.2445, 0.6678], ["C", "2a", 0.0802, 0.4172, 0.1743], ["C", "2a", 0.0612, 0.9519, 0.1361], ["C", "2a", 0.1423, 0.8545, 0.9821], ["C", "2a", 0.2069, 0.7434, 0.3495], ["C", "2a", 0.2002, 0.0126, 0.3513], ["C", "2a", 0.2429, 0.8796, 0.1929], ["C", "2a", 0.2754, 0.2547, 0.4381], ["C", "2a", 0.2954, 0.8822, 0.3069], ["C", "2a", 0.3268, 0.7834, 0.0398], ["C", "2a", 0.3227, 0.1509, 0.3691], ["C", "2a", 0.3764, 0.7949, 0.1432], ["C", "2a", 0.3855, 0.3879, 0.4508], ["C", "2a", 0.401, 0.8179, 0.6712], ["C", "2a", 0.4519, 0.9203, 0.6036], ["C", "2a", 0.4882, 0.1841, 0.3156], ["H", "2a", 0.0438, 0.5207, 0.8281], ["H", "2a", 0.0571, 0.5351, 0.1615], ["H", "2a", 0.0947, 0.5868, 0.6019], ["H", "2a", 0.0836, 0.3926, 0.2528], ["H", "2a", 0.1325, 0.4965, 1.0093], ["H", "2a", 0.1533, 0.23, 0.4828], ["H", "2a", 0.2348, 0.3813, 0.1543], ["H", "2a", 0.2597, 0.6435, 0.3173], ["H", "2a", 0.2697, 0.7404, 0.431], ["H", "2a", 0.2781, 0.8435, 0.7155], ["H", "2a", 0.3468, 0.4666, 0.5045], ["H", "2a", 0.366, 1.0245, 0.594], ["H", "2a", 0.4753, 0.881, 0.332], ["H", "2a", 0.4742, 0.6069, 0.7393], ["H", "2a", 0.52, 0.7378, 0.1856], ["O", "2a", 0.1042, 0.8381, 0.8816], ["O", "2a", 0.1334, 0.376, 0.6499], ["O", "2a", 0.1629, 0.1426, 0.6928], ["Br", "2a", 0.4846, 0.1706, 0.0251]], "relaxed_in": "r²SCAN+rVV10", "starting_structure": "a measured one from the Crystallography Open Database"}, "ground_state": {"method": "r²SCAN+rVV10", "program": "dft", "energy_above_hull_meV_per_atom": 229, "magnetic_order": "none"}, "notes_on_the_results": {"notes": ["The conduction band comes within 0.02 eV of its bottom at the zone-boundary point k = (0.5, 0, 0) too.", "Electrons, whose edge lies at a point near k = (0.5, 0.28, 0): 2.96 mₑ along a, 12.6 along b and 480 normal to the ab plane, with a harmonic mean of 7.16. Their band comes within 0.02 eV of that edge at the zone-boundary point k = (0.5, 0, 0), where the gap counts as direct. Their density-of-states mass, with all bands and valleys, is 8.78 mₑ. At the edge's own wavevector, the next band lies 0.06 eV higher. Among the states within 0.1 eV of the edge, that vertical distance falls to zero.", "Holes, whose edge lies at the zone-boundary point k = (0.5, 0, 0): 3.06 mₑ along a, 4.05 along b and 240 normal to the ab plane, with a harmonic mean of 5.19. Their density-of-states mass, with all bands and valleys, is 4.48 mₑ. At the edge's own wavevector, the next band lies 0.20 eV lower. Among the states within 0.1 eV of the edge, that vertical distance falls to about 0.02 eV.", "The remaining notes are on the crystal's structure and ground state.", "Its volume ends 7% smaller than in the measured structure from which it began. The calculation leaves out thermal and zero-point expansion."], "on_the_method": {"known_error": "We have no test on crystals of molecules or on bands as narrow as its electrons' and holes', whose masses depend strongly on the functional, and whose real carriers often hop as small polarons."}}, "run_times": {"this_property": ["r²SCAN+rVV10 single point with band energies, 6 runs (74 atoms, 16 k-points): from 8 s (bands at 1 k-point) to 4.4 min (bands at 320 k-points) on 16 vCPUs, summing to 11 min.", "BoltzTraP2, band interpolation and Boltzmann transport (74 atoms, 5 bands, 199 irreducible k-points): 4 s on 4 vCPUs (Intel Xeon).", "Together these used 2.9 vCPU-hours."]}}